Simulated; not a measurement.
{"material": "amorphous Ta₆₀Nb₃₃Zr₇ oxide", "nominal_atomic_percent": {"Nb": 9.52, "O": 71.14, "Ta": 17.32, "Zr": 2.02}, "how_its_cells_were_made": "The learned potential PET-MAD-S 1.6 cooled 6 melts of about 102 atoms (starting temperature 4000 to 4500 K) at 87 to 99 K/ps, with its pressure corrected to DFT's, to 45% of their starting temperature, and then to 300 K in a few ps. VASP, in r²SCAN+rVV10 without spin, then relaxed each glass's atoms and volume at 0 K. Springs kept the hot anions from pairing. So fast a quench leaves more disorder than a real glass has, and the composition may really crystallise or unmix.", "cell": "Number 5 of 6. One cell's values scatter about the glass's.", "atoms_in_the_cell": {"Nb": 10, "O": 74, "Ta": 18, "Zr": 2}, "structure": {"method": "A learned potential's quench, last relaxed in r²SCAN+rVV10 by our DFT code.", "cubic_cell_side_angstrom": 11.398, "positions_angstrom": {"Nb": [[3.94, 1.73, 0.05], [0.33, 4.96, 11.18], [8.17, 8.36, 4.09], [5.76, 10.64, 10.4], [5.95, 7.02, 10.66], [8.59, 9.11, 0.5], [3.92, 9.19, 1.32], [5.61, 3.98, 7.06], [7.36, 2.23, 9.84], [2.88, 0.43, 7.83]], "O": [[3.19, 9.67, 4.92], [0.16, 7.26, 3.14], [0.89, 9.61, 1.96], [6.23, 3.97, 2.89], [4.41, 4.83, 8.21], [10.66, 10.79, 7.38], [0.32, 10.73, 10.93], [8.79, 2.25, 8.66], [1.12, 6.79, 0.14], [6.73, 5.41, 6.63], [3.51, 2.33, 7.68], [1.82, 5.34, 9.68], [2.96, 8.3, 2.57], [2.4, 7.53, 8.04], [4.57, 11.14, 8.62], [2.25, 10.0, 7.5], [7.87, 11.36, 6.73], [4.6, 2.47, 1.57], [6.33, 2.73, 8.17], [5.4, 8.94, 9.92], [5.25, 8.06, 0.96], [4.41, 6.78, 6.39], [10.97, 1.77, 9.67], [9.81, 8.47, 7.6], [5.88, 1.25, 4.03], [1.58, 0.9, 6.37], [10.42, 4.63, 9.86], [4.62, 10.4, 2.69], [2.08, 0.81, 9.44], [8.73, 10.0, 4.68], [9.54, 10.58, 1.23], [7.63, 2.34, 5.49], [7.5, 3.67, 10.9], [6.76, 7.72, 5.15], [9.05, 9.84, 9.87], [9.63, 4.16, 4.17], [9.75, 1.16, 4.83], [4.99, 3.38, 5.41], [9.45, 4.24, 7.09], [6.23, 5.56, 0.42], [6.99, 11.14, 8.88], [4.86, 9.01, 7.02], [10.92, 1.46, 1.18], [7.67, 7.72, 10.95], [6.28, 6.74, 8.79], [0.56, 4.98, 4.28], [8.34, 1.12, 11.09], [1.02, 3.32, 11.33], [4.44, 0.26, 6.33], [8.06, 0.53, 2.91], [10.76, 2.21, 6.71], [8.51, 2.89, 1.71], [9.39, 7.01, 4.37], [3.35, 4.2, 3.6], [6.2, 10.53, 5.12], [2.55, 8.81, 11.25], [8.59, 5.66, 2.19], [1.06, 8.27, 5.97], [3.44, 1.36, 3.85], [10.26, 8.14, 0.44], [4.02, 6.69, 10.41], [2.64, 7.03, 4.74], [0.36, 10.48, 4.62], [10.96, 5.05, 1.52], [0.95, 3.44, 8.27], [3.43, 3.1, 10.25], [2.43, 4.63, 6.55], [0.64, 8.38, 9.63], [7.0, 10.31, 0.31], [7.93, 8.52, 2.25], [2.28, 1.17, 0.72], [7.2, 8.99, 7.5], [4.21, 11.01, 0.13], [5.67, 1.39, 10.52]], "Ta": [[6.14, 7.28, 6.95], [2.32, 7.17, 9.97], [7.42, 4.43, 1.49], [0.53, 9.01, 0.26], [10.42, 5.73, 3.22], [9.1, 1.06, 1.37], [2.31, 5.18, 4.83], [8.8, 9.99, 8.08], [7.68, 0.47, 4.73], [0.68, 1.2, 11.06], [10.48, 3.23, 8.47], [3.09, 8.25, 6.35], [9.35, 3.07, 5.62], [2.77, 3.83, 8.52], [11.28, 0.36, 5.85], [4.77, 2.86, 3.55], [4.38, 11.22, 4.35], [5.93, 10.66, 7.21]], "Zr": [[0.39, 8.91, 7.73], [1.33, 8.74, 3.78]]}}, "density": {"method": "The volume that VASP's r²SCAN+rVV10 gave after the learned potential's quench.", "known_error": "It was 4% from the measured density (root mean square) in 45 oxide glasses and dense films.", "g_per_cm3": 6.23}, "thermal_conductivity": {"method": "Calculated by the harmonic theory of Allen and Feldman, in r²SCAN+rVV10 without spin, by our plane-wave PAW DFT code. That relaxed the cell's atoms again at its volume, to 0.003 eV/Å, and found its force constants by perturbation theory, at 500 eV and Γ. They were interpolated to 4×4×4 wavevectors, with the long-ranged forces of the Born charges. A mode's diffusivity sums its couplings to the others by the heat flux, and we gave that sum's delta function a Gaussian's standard deviation of 1 meV, which is four spacings of the lower half of the modes. The modes have Bose–Einstein statistics, and the structure is frozen at every temperature. Anharmonicity, the long free paths of sound waves, any electrons' heat and a film's interfaces are left out.", "known_error": "It usually reads low, and it failed its check on films. For about 55 bulk oxide glasses at room temperature, it gave a median 0.8 of the measured value, and 0.65 to 1.1 for eight in ten. About a quarter of those were measured as diffusivities, which we multiplied by our own heat capacities. For 19 oxide and nitride films the median was 0.8 too, but that range was 0.5 to 1.6, and it predicted the changes between one laboratory's films no better than assuming none. In–Zn and In–Ga–Zn oxides read 0.45 to 0.75, and no oxide of Hf or Zr could be checked. Other temperatures are nearly unchecked, and the cold values can be much lower still, as Si₃N₄'s was at 100 K.", "at_300_k_w_per_m_k": 0.699, "along_x_y_and_z_at_300_k_w_per_m_k": [0.738, 0.627, 0.731], "by_temperature_w_per_m_k": {"100 K": 0.369, "150 K": 0.497, "200 K": 0.586, "250 K": 0.651, "300 K": 0.699, "400 K": 0.761, "500 K": 0.797, "600 K": 0.819}}, "dielectric_response": {"method": "Perturbation theory in r²SCAN+rVV10 by our DFT code, on a shifted 2×2×2 mesh, with the ions' part from the harmonic modes at Γ. One soft mode can dominate that part in a cell.", "known_error": "These weren't themselves checked against measurements. In 356 oxide cells both constants were a median 2% above those of a method in VASP, whose static constant erred by about 25% against measured oxides. That one was 1.6 to 1.8 times too high for five of nine films with much La or Zr, and only 0.4 to 0.6 of the four highest measured constants, those of Nb₂O₅, SrTa₂O₆, LaLuO₃ and a bismuth borate.", "electronic_dielectric_constant": 4.4, "static_dielectric_constant": 21.7, "mean_born_charges_e": {"Nb": 6.2, "O": -2.54, "Ta": 6.39, "Zr": 5.49}}, "run_times": ["r²SCAN+rVV10 relaxation, perturbation theory with a field and Allen–Feldman sums in our DFT code (104 atoms): 658 s on 16 vCPUs (AMD EPYC)."]}